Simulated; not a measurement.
{"formula": "Mg6ZnFeO8", "space_group": "P4/mmm", "property": "effective masses", "method": {"name": "r²SCAN+U without spin–orbit coupling or phonons, as the bare bands' conductivity masses, averaged over each edge's carriers at 300 K", "program": "The DFT code and BoltzTraP2 26.3.1"}, "notes": ["A carrier's mass is the harmonic mean over directions.", "The distance to the next band is the least at one k-point, among the states within 0.1 eV of the edge.", "The masses are averaged over magnetic domains.", "The moments are held in their order, which a real crystal may have lost at 300 K. Another order, even of nearly the same energy, can halve or double a heavy mass.", "Values are capped at 50 mₑ. A heavier mass is only rough, and the interpolation's noise can make it far too light.", "The calculated cell is nearly 16 copies of a smaller one. That folds the bands, so the next band can be the same one, brought from another wavevector.", "These masses can depend strongly on the U, and with the same U two codes differed by a quarter in one of our tests. Real carriers in such a crystal may hop as small polarons, which are left out.", "The remaining notes are on the crystal's structure and ground state.", "In our tests on oxides, the gap in r²SCAN with a U missed measured ones by 0.5 eV on average, and was about as often too wide as too narrow.", "r²SCAN+U can choose the wrong magnetic order, or give one to a crystal that really has none."], "caution": "Some of these results are doubtful; see the notes after them.", "structure": {"cell": {"a": 4.229, "c": 8.487}, "sites": [["Mg", "1a", 0, 0, 0], ["Mg", "1c", 0.5, 0.5, 0], ["Mg", "4i", 0, 0.5, 0.249], ["Zn", "1b", 0, 0, 0.5], ["Fe", "1d", 0.5, 0.5, 0.5], ["O", "2e", 0, 0.5, 0.5], ["O", "2f", 0, 0.5, 0], ["O", "2g", 0, 0, 0.2482], ["O", "2h", 0.5, 0.5, 0.2439]], "relaxed_in": "r²SCAN+U (U = 2.5 eV on Fe)", "starting_structure": "a calculated one from the Materials Project"}, "values": {"electron_mass_mₑ": 0.37, "electron_masses_by_direction_mₑ": {"in the ab plane": 0.36, "along c": 0.4}, "electron_density_of_states_mass_mₑ": 0.36, "effective_density_of_conduction_states_at_300_K_per_cm3": 5.5e+18, "distance_to_the_next_conduction_band_of_its_spin_eV": 0.65, "hole_mass_mₑ": 29, "hole_masses_by_direction_mₑ": {"in the ab plane": 23, "along c": "over 50"}, "hole_density_of_states_mass_mₑ": 11, "effective_density_of_valence_states_at_300_K_per_cm3": 9.6e+20, "distance_to_the_next_valence_band_of_its_spin_eV": 1.0}, "ground_state": {"method": "r²SCAN+U", "program": "dft", "energy_above_hull_meV_per_atom": 21, "magnetic_order": "antiferromagnetic"}, "notes_on_the_results": {"notes": ["Holes: 23.1 mₑ in the ab plane and 61 along c, with a harmonic mean of 29.1. Their density-of-states mass, with all bands and valleys, is 11.4 mₑ. At the edge's own wavevector, the next band of its spin lies 1.20 eV lower. Among the states within 0.1 eV of the edge, that vertical distance falls to about 1.00 eV.", "The remaining notes are on the crystal's structure and ground state.", "The lowest calculated mixture of competing phases rests on the fitted energy of Fe, with which that metal's compounds are usually off by 0.1 eV for each of its atoms, and seldom by over 0.3. Alloys and other metal-rich compounds of Fe are left out in r²SCAN+U, and one of them might lower the mixture."], "on_the_method": {"known_error": "We have no test on magnets or on bands as narrow as its holes', whose masses depend strongly on the functional and the U, and whose real carriers often hop as small polarons."}}, "run_times": {"this_property": ["r²SCAN+U single point with band energies, 6 runs (32 atoms, 147 k-points, spin-polarised): from 21 s (bands at 29 k-points) to 90 s (bands at 320 k-points) on 16 vCPUs (AMD EPYC), summing to 4.7 min.", "BoltzTraP2, band interpolation and Boltzmann transport (32 atoms, 4 bands, 189 irreducible k-points): 9 s on 4 vCPUs (AMD EPYC).", "Together these used 76 vCPU-minutes."]}}